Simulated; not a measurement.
{"formula": "BaAu2SiTe4", "space_group": "I222", "property": "band gap under pressure", "method": {"name": "r²SCAN+rVV10, from cells of slightly less and more volume with the shape and atoms relaxed, at 0 K", "program": "dft", "known_error": "In our tests of r²SCAN on nine mostly stiff crystals without moments, the gap's dE/d ln V was on average 1.0 eV from the measured one and its dE/dP 7 meV per GPa, though a soft crystal's error per GPa can be many times that."}, "notes": ["The remaining notes are on the crystal's structure and ground state.", "The ground state's two gaps alone don't show whether spin–orbit coupling has inverted the bands.", "Without spin–orbit coupling, a narrow gap in r²SCAN+rVV10 of a compound of Sb, Te, Hg or Tl can be too wide as well as too narrow."], "caution": "Some of these results are doubtful; see the notes after them.", "structure": {"cell": {"a": 7.174, "b": 8.279, "c": 8.738}, "sites": [["Ba", "2a", 0, 0, 0], ["Au", "4j", 0, 0.5, 0.1676], ["Si", "2c", 0, 0, 0.5], ["Te", "8k", 0.201, 0.1814, 0.6653]], "relaxed_in": "r²SCAN+rVV10", "starting_structure": "a calculated one from the Open Quantum Materials Database"}, "values": {"gap_slope_with_pressure_meV_per_GPa": -233, "gap_slope_with_log_volume_eV": 6.13, "least_direct_gap_slope_with_log_volume_eV": 6.13, "hydrostatic_bulk_modulus_GPa": 26.3}, "ground_state": {"method": "r²SCAN+rVV10", "program": "dft", "energy_above_hull_meV_per_atom": 39, "band_gap_eV": 0.24, "band_gap_with_spin_orbit_eV": 0.22, "magnetic_order": "none"}, "notes_on_the_results": {"notes": ["With 1% less and more volume (steps of 0.01 in ln V), and the shape and atoms relaxed, the pressure changes by +0.27 and −0.26 GPa, which is a bulk modulus of 26.3 GPa. Each 1% of volume changes a by 0.04%, b by 0.53% and c by 0.43%.", "The r²SCAN+rVV10 gap changes by −62 meV when squeezed and by +61 meV when stretched, so dE/d ln V is 6.13 eV and dE/dP is −233.2 meV per GPa.", "The gap stays direct, so the least direct gap has nearly the same slope.", "Spin–orbit coupling may invert the bands, and these values, which leave it out, could then be far off."]}, "run_times": {"this_property": ["r²SCAN+rVV10 relaxation in a fixed cell, 6 runs (8 atoms, 144 k-points): from 10 s (1 step) to 21 s (4 steps) on 16 vCPUs (AMD EPYC), summing to 1.7 min.", "r²SCAN+rVV10 single point with band energies, 3 runs (8 atoms, 96 k-points, bands at 107 k-points): 14 to 18 s each on 16 vCPUs (AMD EPYC), summing to 50 s.", "Together these used 40 vCPU-minutes."]}}